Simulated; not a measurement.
{"formula": "Pd4Ag4Au", "space_group": "I4/mmm", "property": "Mössbauer parameters", "of": {"nucleus": "197Au"}, "method": {"name": "r²SCAN", "program": "dft", "known_error": "Those of linear gold(I) were 11 to 38% too small, and those of square-planar gold(III) up to 1.9 mm/s off, most of all where the measured one is near zero."}, "notes": ["Spin–orbit coupling is left out, which can move the gradients at and beside Au. In our tests it moved some heavy elements' by next to nothing, and Bi's in Bi₂Se₃ by over half."], "values": {"sites": {"Au": {"isomer_shift_mm_per_s": null, "quadrupole_splitting_mm_per_s": 0.66, "Vzz_1e21_V_per_m2": 6.26, "asymmetry": 0, "Vzz_axis": "along c"}}}, "structure": {"cell": {"a": 8.462, "c": 4.063}, "sites": [["Pd", "8i", 0.3375, 0, 0], ["Ag", "8h", 0.3316, 0.3316, 0], ["Au", "2a", 0, 0, 0]], "relaxed_in": "r²SCAN", "starting_structure": "a calculated one from the Alexandria database"}, "ground_state": {"method": "r²SCAN", "program": "dft", "energy_above_hull_meV_per_atom": 9, "magnetic_order": "none"}, "notes_on_the_results": {"notes": ["The parameters are for atoms at rest. Velocities are for the γ ray of 77.3 keV. The splitting has the sign of eQVzz, for the ground level's tabulated quadrupole moment Q of +547 mb (Stone, IAEA, INDC(NDS)-0833, 2021).", "At Au the isomer shift comes out as +1.23 mm/s.", "By Löwdin's projections in the DFT code, Au's d orbitals hold 9.78 electrons, and dxy + dx²−y² − (dxz + dyz)/2 − dz² is −0.01, with z along the axis of Vzz. These counts move charge from anions to cations, so they compare only between sites with like neighbours, and to about 0.03 electron. A positive imbalance makes Vzz more positive, but uneven p orbitals, which aren't counted, often outweigh it.", "The isomer shift is against a source in Pt, from the density at the nucleus by a straight line that is fitted to the measured shifts of 12 sites. It misses those by nearly a fifth of their range, so the shift isn't given as a value."]}, "run_times": {"this_property": ["r²SCAN single point with electric field gradients (9 atoms, 2,880 k-points): 3.0 min on 4 vCPUs (Intel Xeon).", "r²SCAN single point with electric field gradients on a coarser k-mesh as a check (9 atoms, 1,296 k-points): 69 s on 4 vCPUs (Intel Xeon).", "r²SCAN single point (9 atoms, 648 k-points): 26 s on 4 vCPUs (AMD EPYC).", "Together these used 18 vCPU-minutes."]}}